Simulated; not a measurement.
{"step": "Ru(CH2CHCH2)2(cod)* → Ru(CH2CHCH2)(CH2CCH2)(cod)* + H*", "covered_by": "H*, 16 in the cell, or 10.1 a nm²", "abbreviations": {"cod": "1,5-cyclooctadiene, C8H12"}, "face": "Ru(0001)", "about": "Part of a network of reactions for the thermal atomic layer deposition of Ru on itself. The slab was cut from the crystal at rev-vdW-DF2's lattice (a = 2.711, c = 4.276 Å), and is 6.4 Å thick, with its lowest 50% of atoms held. In rev-vdW-DF2's tests of this slab with Cl, CO and an adatom, a finer k-mesh than the energies' moved an energy of adsorption by up to 0.01 eV (0.5%), a wider cell (where the site was the same) by 0.01 eV (0.6%), and more held layers by 0.07 eV (3.3%), where the percentages are of those energies' mean size.", "method": "Plane-wave PAW DFT in our DFT code. rev-vdW-DF2 made the structures and vibrations, from starts that learned potentials proposed, and r²SCAN+rVV10, optB88-vdW and RPBE are single points on those structures. optB88-vdW is close kin to rev-vdW-DF2, so their agreement shows little. RPBE has no dispersion, so it binds large fragments too weakly, to the slab and to each other. A star marks what is adsorbed. Energies are electronic, with no zero-point energy unless they say so. PET-MAD ran with D3 dispersion. The slab is Ru100, with its lowest 50 atoms held, in a cell of 1.59 nm² by 27.5 Å, with a dipole correction. Its k-mesh is 2×2 shifted for structures and 3×3 shifted for energies, which are extrapolated from a Gaussian smearing of 0.2 eV. Each energy had a search for lower electronic states. rev-vdW-DF2's also tested for a magnet, and the other methods have spin only where it found one. In a bond or a structure the slab's atoms are marked (s) and the layer's (l), and z is from the slab's highest atom under the layer alone. Atoms count as bonded within 1.22 times the sum of their covalent radii plus 0.1 Å, and hollows of different stacking aren't told apart. Wavenumbers are with the slab held still, so by the reduced mass the stretch of a bond to one of its atoms is too low, by up to about half where that atom is much the lighter. The layer is held still too, so the stretch of a heavy atom's bond to one of its light atoms can be several times too low. The layer's copies are spectators, and whatever the equation names is added to them. Every structure has that same count, which stay whole on the slab but are arranged anew, and its energy is taken against the layer alone, as its own search arranged it, which needn't be the lowest way. What is added can squeeze the spectators into the rest of a small cell, which can cost more than on a wide face at this coverage. Only a metal atom that is added, bare or in a complex, may bond to spectators, and not if one of its ligands is their like. Any other bond to one counts as another species, and so as another step. Whether such a layer would form, or last at a process's temperature, isn't tested here. Each reactant and product is at its lowest found, in a cell of its own with the whole layer. But Ru(CH2CHCH2)2(cod)* was sought by landing the free molecule, so a lower form may lie behind a barrier. A path may pass through such a form, and the values still count from the given one.", "the_layer_alone_in_rev-vdW-DF2": {"copies_by_their_bonds": {"H to 3 Ru": 16}}, "search": "The learned potential PET-MAD began 18 scans and 40 guesses with the bonds half made, tried tops in 64 further arrangements of the spectators, and refined the lowest. DFT tried 3 of its lowest paths, and a lower one may exist. Moves between sites, of the spectators too, are taken to be faster than the step.", "known_errors": ["Against 15 barriers of small molecules on Ru, Rh, Ir and NiAl, derived from measurements (three are those of functionals that match molecular beams, one of them RPBE), the mean absolute error was 0.41 eV (46% of the mean size) in rev-vdW-DF2, 0.50 (55%) in r²SCAN+rVV10, 0.35 (39%) in optB88-vdW and 0.16 (18%) in RPBE. On average rev-vdW-DF2 put the 7 from the gas 0.56 eV (77%) too low, the 5 splittings on the surface 0.29 eV (31%) too low and the 3 recombinations 0.28 eV (22%) too high. In rev-vdW-DF2, 29 differences between them of over 0.2 eV (0.87 on average) were 58% off, and 86% had the right sign. So rev-vdW-DF2 missed our pass mark (0.2 eV and 25%, with differences under 50% off and 85% right in sign). RPBE met it. Trends between faces are barely tested. No measured case had a halogen, a precursor or a large ligand, or was on Mo or a silicide.", "In all 26 whole reactions that were checked against tabulated enthalpies (of metal halides, carbonyls and RuO₄), all four methods put the way from the gaseous precursor to the film too far uphill, by a mean 1.6 to 1.9 eV a molecule (47% to 57% of the mean size). Their spread doesn't show this error, and how it's shared among the steps is unknown.", "That check is of clean faces. Among spectators only two values were checked, water's binding among O on Ru and CO's barrier to burning among O on Rh (with 0.44 of a layer, against the measured 0.5), and the mean absolute error was 0.18 eV (20% of the mean size) in rev-vdW-DF2, 0.33 (37%) in r²SCAN+rVV10, 0.18 (21%) in optB88-vdW and 0.27 (30%) in RPBE. These are too few for a pass.", "A lower arrangement may exist. A fragment that is no step's reactant has seldom had such a start.", "Of 161 random states and tops on covered faces, a search twice as long from another seed found one lower by over 0.1 eV for 29 (18%), by 1.12 eV at most, and only a higher one for 25. It found one for 1 of the 2 that had none.", "In 14 random cases with no spin in the narrower cells, VASP's r²SCAN+rVV10 gave the saddles' heights over their two ends within 0.008 eV of this program's on average (1.0% of their mean size), and 0.04 eV at worst."], "outcome": "The top is a saddle that was converged on DFT's forces, with a negative curvature along its mode. DFT relaxations from its two sides gave the structures before and after it. Those could stop at 0.05 eV/Å, so either may be a shelf and no true minimum.", "top_above_the_reactants_eV": {"covered": {"rev-vdW-DF2": 0.84, "r²SCAN+rVV10": 0.87, "optB88-vdW": 0.99, "RPBE": 0.9, "range": "0.15 eV, 17% of their mean size (0.15 eV without RPBE)"}, "clean": {"rev-vdW-DF2": 0.35, "r²SCAN+rVV10": 0.32, "optB88-vdW": 0.52, "RPBE": 1.12}}, "top_above_the_free_molecule_eV": {"covered": {"rev-vdW-DF2": -0.42, "r²SCAN+rVV10": -0.76, "optB88-vdW": -0.34, "RPBE": 1.47, "range": "2.23 eV, 298% of their mean size (0.42 eV without RPBE)", "signs": "differ, but only by RPBE's"}, "clean": {"rev-vdW-DF2": -1.12, "r²SCAN+rVV10": -1.56, "optB88-vdW": -0.94, "RPBE": 1.6}}, "rise_of_the_top_from_the_clean_face_eV": {"rev-vdW-DF2": 0.71, "r²SCAN+rVV10": 0.8, "optB88-vdW": 0.59, "RPBE": -0.13, "range": "0.93 eV, 167% of their mean size (0.21 eV without RPBE)", "signs": "differ, but only by RPBE's"}, "rates": {"about": "By transition-state theory, at kT/h over the highest in free energy of the top and the two sides, with no tunnelling, diffusion or count of equivalent paths. Where two fragments meet, a constant is per site, and is to be multiplied by both coverages. The adsorbate's atoms vibrate harmonically on a rigid slab, with imaginary modes and those under 50 cm⁻¹ raised to that, which understates the entropy of what is loosely bound. They leave out the layer's own vibrations and the entropy of its arrangements. The products apart have no energy here, so no rise to them is counted.", "°C": [200, 300, 400], "forward": {"rev-vdW-DF2_zero_point_change_to_the_top_eV": -0.23, "rev-vdW-DF2_prefactor_over_the_top_at_300_°C_per_s": "2.6e+12", "log10_rate_constant_per_s": {"rev-vdW-DF2": [5.8, 7.0, 7.9], "r²SCAN+rVV10": [5.5, 6.8, 7.7], "optB88-vdW": [4.3, 5.8, 6.8], "RPBE": [5.2, 6.5, 7.4], "range": [1.5, 1.2, 1.1], "range_without_RPBE": [1.5, 1.2, 1.1]}}, "from_the_gas": {"about": "Of an ideal gas that is trapped at every collision, and then either leaves or takes this step, on 15 sites a nm². It assumes a free way to where the path begins, which may be a ready hole in the layer, so the real chance may be orders of magnitude lower.", "collisions_per_site_and_s_at_10_Pa": [4700.0, 4300.0, 4000.0], "log10_chance_per_collision_if_the_way_in_is_free": {"rev-vdW-DF2": [0.0, -0.1, -0.2], "r²SCAN+rVV10": [0.0, 0.0, 0.0], "optB88-vdW": [0.0, -0.2, -0.5], "RPBE": [-18.2, -15.7, -14.0], "range": [18.2, 15.7, 14.0], "range_without_RPBE": [0.0, 0.2, 0.5]}}}, "in_rev-vdW-DF2": {"apart": {"Ru(CH2CHCH2)2(cod)*": "C to 1 Ru (×2)", "H*": "H to 3 Ru"}, "along_the_path": {"before": {"eV_against_the_top_on_the_structures_mesh": -0.54, "parting_C13–H14_Å": 1.14, "bonded": "C to 1 Ru (×2); C to 3 Ru; H to 1 Ru"}, "top": {"eV_against_the_top_on_the_structures_mesh": 0.0, "parting_C13–H14_Å": 1.67, "bonded": "C to 1 Ru (×2); H to 1 Ru (×2); C to 2 Ru"}, "after": {"eV_against_the_top_on_the_structures_mesh": -0.31, "parting_C13–H14_Å": 2.61, "bonded": "C to 1 Ru; H to 3 Ru; C to 2 Ru; H to 1 Ru"}}, "at_the_top": {"bonds_to_the_slab_Å": {"C10–Ru(s)": [2.22], "C13–Ru(s)": [2.36], "H14–Ru(s)": [1.73], "C15–Ru(s)": [2.2, 2.27], "H16–Ru(s)": [1.88]}, "own_bonds_Å": {"Ru1–C2": 2.28, "Ru1–C5": 2.21, "C2–C5": 1.41, "Ru1–C7": 2.24, "C5–C7": 1.41, "Ru1–C10": 2.47, "Ru1–C13": 2.06, "C10–C13": 1.49, "C13–C15": 1.45, "C15–H16": 1.17, "Ru1–C18": 2.2, "Ru1–C20": 2.19, "C18–C20": 1.42, "C20–C22": 1.51, "C22–C25": 1.54, "Ru1–C28": 2.13, "C25–C28": 1.53, "Ru1–C30": 2.14, "C28–C30": 1.43, "C30–C32": 1.51, "C18–C35": 1.53, "C32–C35": 1.54}, "bader_charge_e": -0.35, "bader_charges_e": {"Ru1": 0.78, "C2": -0.14, "C5": -0.09, "C7": -0.13, "C10": -0.25, "C13": -0.19, "C15": -0.27, "C18": -0.11, "C20": -0.1, "C22": 0.06, "C25": 0.05, "C28": -0.1, "C30": -0.08, "C32": 0.05, "C35": 0.05}, "work_function_eV": {"the_layer_alone": 5.28, "with_it": 4.41}, "wavenumbers_cm-1": "872i 33 41 48 78 84 89 133 150 183 193 226 237 241 254 271 286 315 321 342 369 378 393 403 441 460 465 475 490 516 522 537 583 624 682 693 720 731 767 780 808 814 827 840 853 858 863 879 885 900 922 961 969 974 981 990 990 1000 1007 1058 1076 1083 1108 1141 1164 1176 1189 1195 1205 1207 1221 1230 1273 1285 1308 1313 1345 1353 1364 1374 1387 1411 1430 1440 1446 1452 1457 1468 1491 1563 2190 2892 2897 2925 2926 2941 2949 2952 2962 2973 2985 2991 3001 3011 3013 3026 3029 3032 3039 3109 3121", "to_the_nearest_spectators_Å": ["H9–H(l) 2.30", "H9–H(l) 2.30", "H6–H(l) 2.84"], "structure_Å": "Ru1 0.00 0.00 4.11; C2 -0.86 -1.82 5.19; H3 -1.31 -1.42 6.09; H4 -0.22 -2.70 5.33; C5 -1.48 -1.63 3.93; H6 -1.25 -2.32 3.11; C7 -2.14 -0.42 3.62; H8 -2.74 0.11 4.36; H9 -2.48 -0.27 2.59; C10 1.27 -0.84 2.16; H11 0.65 -1.69 2.49; H12 2.30 -0.91 2.53; C13 0.67 0.52 2.25; H14 -0.75 0.41 1.37; C15 1.46 1.62 1.71; H16 2.60 1.34 1.79; H17 1.35 2.61 2.19; C18 1.93 0.90 4.67; H19 2.68 0.64 3.91; C20 1.62 -0.13 5.59; H21 2.15 -1.08 5.46; C22 1.11 0.14 6.99; H23 1.95 0.46 7.64; H24 0.75 -0.81 7.41; C25 -0.02 1.17 7.00; H26 -0.68 0.99 7.86; H27 0.38 2.19 7.14; C28 -0.85 1.12 5.72; H29 -1.88 0.82 5.89; C30 -0.62 1.99 4.60; H31 -1.49 2.29 4.01; C32 0.49 3.02 4.63; H33 0.24 3.81 5.36; H34 0.53 3.54 3.66; C35 1.86 2.40 4.97; H36 2.65 2.91 4.39; H37 2.12 2.57 6.03; Ru(s) 1.40 -1.17 -0.03; Ru(s) 0.08 1.17 0.06; Ru(s) 2.79 1.19 -0.08; H(l) -4.01 0.43 1.02; H(l) -2.65 -1.95 1.02; H(l) -1.30 -4.27 1.04"}}, "notes": ["The two faces' tops are bound in unlike ways, so their difference includes a change of path.", "In RPBE the reactant lies above the free molecule at this structure, so barriers and rates from that state mean little there."], "doubts": ["The barrier to getting through the layer from the gas has no estimate here, and may be what limits this step.", "Some of these results are doubtful; see the notes after them."], "notes_on_the_results": {"doubts": ["On PET-MAD 13 of 112 starts of Ru(CH2CHCH2)2(cod)* on the clean face broke up, so it may split as it lands. Its state is only the lowest that stayed whole."]}, "run_times": ["a search for a fragment's layers with the learned potential PET-MAD (138 atoms): 2,236 s on 16 vCPUs (AMD EPYC).", "anneals by molecular dynamics, and relaxations with a learned potential, and not DFT (116 atoms): 110 s on one shared H100.", "relaxations with a learned potential, and not DFT (116 atoms): 1 s on one shared H100.", "rev-vdW-DF2 relaxation of a slab in our DFT code, 5 runs (116 atoms): 65 to 98 s each on 16 vCPUs (AMD EPYC).", "rev-vdW-DF2 single point on a slab in our DFT code, with a search for lower electronic states, 4 runs (116 to 153 atoms): 39 to 1,083 s each on 16 vCPUs (AMD EPYC).", "a search for a fragment's poses with the learned potential PET-MAD (137 atoms): 1,658 s on 16 vCPUs (Intel Xeon).", "a search for a step's saddles with the learned potential PET-MAD, 2 runs (137 to 153 atoms): 1,730 to 3,026 s each on 16 vCPUs (AMD EPYC, Intel Xeon).", "a search for a fragment's poses among spectators with the learned potential PET-MAD (153 atoms): 697 s on 16 vCPUs (Intel Xeon).", "rev-vdW-DF2 search for a saddle and its ends in our DFT code, with the learned potential PET-MAD choosing the steps (153 atoms): 2,923 s on 16 vCPUs (Intel Xeon).", "r²SCAN+rVV10 single point on a slab in our DFT code, with a search for lower electronic states, 2 runs (116 to 153 atoms): 326 to 474 s each on 16 vCPUs (AMD EPYC).", "optB88-vdW single point on a slab in our DFT code, with a search for lower electronic states, 2 runs (116 to 153 atoms): 128 to 180 s each on 16 vCPUs (AMD EPYC, Intel Xeon).", "RPBE single point on a slab in our DFT code, with a search for lower electronic states, 2 runs (116 to 153 atoms): 71 to 101 s each on 16 vCPUs (AMD EPYC).", "rev-vdW-DF2 force constants of an adsorbate by finite differences in our DFT code, 7 runs (153 atoms): 1,125 to 4,126 s each on 16 vCPUs (AMD EPYC, Intel Xeon)."]}